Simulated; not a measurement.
{"formula": "Mn2FeAs", "space_group": "F-43m", "property": "magnetic moments under pressure", "method": {"name": "r²SCAN, from cells of slightly less and more volume with the shape and atoms relaxed, at 0 K", "program": "dft", "known_error": "In our tests of r²SCAN on three strongly magnetic metals, the net moment's fall with pressure was within 12% of the measured one in two of them, but three times too small in YFe₂, and in 29 crystals whose d ln m/d ln V was 1 or more, another meta-GGA found no magnetic order in half, and typically differed by a factor of two in the rest."}, "notes": ["r²SCAN can give V, Cr or Mn moments that are too large, or that the real metal lacks, and may then make it far too soft. In one test, on ten metals in which a third or more of the atoms were of those elements and had at least 1 μB, three bulk moduli were 24 to 43% below the measured ones, and the rest within 18%.", "The remaining notes are on the crystal's structure and ground state.", "r²SCAN puts the magnetic metals Cr, Fe and Co too low in energy beside many of their compounds, so one that has been made can seem unstable, most of all where that element is among its competing phases.", "r²SCAN can give a metal moments that are too large, or that the real one lacks, and can choose the wrong order.", "r²SCAN's large moments on Mn made several metals' volumes over 5% too large in our tests."], "caution": "The crystal's structure or ground state is in some doubt; see the notes after the results.", "values": {"log_moment_slope_with_log_volume": 1.09, "hydrostatic_bulk_modulus_GPa": 92.6}, "structure": {"cell": {"a": 5.909}, "sites": [["Mn", "4a", 0, 0, 0], ["Mn", "4c", 0.25, 0.25, 0.25], ["Fe", "4b", 0.5, 0.5, 0.5], ["As", "4d", 0.75, 0.75, 0.75]], "relaxed_in": "r²SCAN", "starting_structure": "a calculated one from the Open Quantum Materials Database"}, "ground_state": {"method": "r²SCAN", "program": "dft", "energy_above_hull_meV_per_atom": 253, "magnetic_order": "antiferromagnetic"}, "notes_on_the_results": {"notes": ["With 2% less and more volume (steps of 0.02 in ln V), and the shape and atoms relaxed, in the same magnetic order, the pressure changes by +1.97 and −1.74 GPa, which is a bulk modulus of 92.6 GPa.", "The integral of the spin density's size, which is 2.32 μB per atom, changes by −2.24% when squeezed and by +2.14% when stretched, so d ln m/d ln V is 1.09.", "The remaining notes are on the crystal's structure and ground state.", "In its magnetic order, a distortion strains the crystal by up to 0.8% and shifts atoms by up to 0.05 Å, which is averaged out in the structure that is given."]}, "run_times": {"this_property": ["r²SCAN relaxation in a fixed cell, 7 runs (8 atoms, 864 k-points, spin-polarised): from 17 s (2 steps) to 47 s (5 steps) on 16 vCPUs (Intel Xeon), summing to 3.2 min."]}}